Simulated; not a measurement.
{"formula": "RbFe2Cl6", "space_group": "C2", "property": "effective masses", "method": {"name": "r²SCAN+U+rVV10 without spin–orbit coupling or phonons, as the bare bands' conductivity masses, averaged over each edge's carriers at 300 K", "program": "The DFT code and BoltzTraP2 26.3.1"}, "notes": ["A carrier's mass is the harmonic mean over directions.", "The distance to the next band is the least at one k-point, among the states within 0.1 eV of the edge.", "The moments are held in their order, which a real crystal may have lost at 300 K. Another order, even of nearly the same energy, can halve or double a heavy mass.", "Values are capped at 50 mₑ. A heavier mass is only rough, and the interpolation's noise can make it far too light.", "These masses can depend strongly on the U, and with the same U two codes differed by a quarter in one of our tests. Real carriers in such a crystal may hop as small polarons, which are left out.", "The remaining notes are on the crystal's structure and ground state.", "In our tests on five chlorides and bromides, the gap in r²SCAN with a U was up to 1.5 eV too narrow.", "r²SCAN+U+rVV10 can choose the wrong magnetic order, or give one to a crystal that really has none.", "With a U, an order of the d orbitals can distort a crystal far more than it really does."], "caution": "Some of these results are doubtful; see the notes after them.", "structure": {"cell": {"a": 12.786, "b": 14.54, "c": 6.015, "beta": 97.45}, "sites": [["Rb", "2a", 0, 0, 0], ["Rb", "2b", 0, 0.2483, 0.5], ["Fe", "4c", 0.1892, 0.5478, 0.4572], ["Fe", "4c", 0.1925, 0.7102, 0.9392], ["Cl", "4c", 0.1003, 0.8254, 0.7772], ["Cl", "4c", 0.1178, 0.4262, 0.2927], ["Cl", "4c", 0.1303, 0.2038, 0.0115], ["Cl", "4c", 0.1305, 0.6799, 0.2964], ["Cl", "4c", 0.137, 0.0452, 0.5171], ["Cl", "4c", 0.1404, 0.5571, 0.801]], "relaxed_in": "r²SCAN+U+rVV10 (U = 2.5 eV on Fe)", "starting_structure": "a calculated one from the Alexandria database"}, "values": {"electron_mass_mₑ": 11, "electron_masses_by_direction_mₑ": {"along c": 3.8, "along b": "over 50", "normal to the bc plane": "over 50"}, "electron_density_of_states_mass_mₑ": 9.9, "effective_density_of_conduction_states_at_300_K_per_cm3": 7.8e+20, "distance_to_the_next_conduction_band_of_its_spin_eV": 0.0, "hole_mass_mₑ": 18, "hole_masses_by_direction_mₑ": {"along c": 6.3, "along b": "over 50", "normal to the bc plane": "over 50"}, "hole_density_of_states_mass_mₑ": 11, "effective_density_of_valence_states_at_300_K_per_cm3": 9.3e+20, "distance_to_the_next_valence_band_of_its_spin_eV": 0.0}, "ground_state": {"method": "r²SCAN+U+rVV10", "program": "dft", "energy_above_hull_meV_per_atom": 95, "magnetic_order": "antiferromagnetic"}, "notes_on_the_results": {"notes": ["Electrons: 3.75 mₑ along c, 310 along b and over 8200 normal to the bc plane, with a harmonic mean of 11.1. Their density-of-states mass, with all bands and valleys, is 9.86 mₑ. At the edge's own wavevector, the next band of its spin lies 0.01 eV higher. Among the states within 0.1 eV of the edge, that vertical distance falls to zero.", "Holes: 6.30 mₑ along c, 210 along b and 1900 normal to the bc plane, with a harmonic mean of 18.3. Their density-of-states mass, with all bands and valleys, is 11.2 mₑ. At the edge's own wavevector, the next band of its spin lies 0.01 eV lower. Among the states within 0.1 eV of the edge, that vertical distance falls to zero.", "The magnetic cell is twice as large as the crystal's primitive cell. That folds the bands, so the next band can be the same one, brought from another wavevector.", "The remaining notes are on the crystal's structure and ground state.", "The crystal's relaxation began in space group C2/c with 18 atoms in the primitive cell, and didn't keep that symmetry."], "on_the_method": {"known_error": "We have no test on magnets or on bands as narrow as its electrons' and holes', whose masses depend strongly on the functional and the U, and whose real carriers often hop as small polarons."}}, "run_times": {"this_property": ["r²SCAN+U+rVV10 single point with band energies, 7 runs (36 atoms, 40 k-points, spin-polarised): from 2.0 min (bands at 1 k-point) to 22 min (bands at 160 k-points) on 16 vCPUs (Intel Xeon), summing to 78 min.", "BoltzTraP2, band interpolation and Boltzmann transport (36 atoms, 24 bands, 84 irreducible k-points): 4 s on 4 vCPUs (AMD EPYC).", "Together these used 21 vCPU-hours."]}}